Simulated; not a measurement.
{"formula": "CsAcZnO3", "space_group": "P2_1/m", "property": "Bader charges", "method": {"name": "r²SCAN, with Bader's analysis of the density", "program": "our DFT code", "known_error": "In our tests on over 100 crystals, our DFT code's and VASP's mean charges of an element differed by 0.01 e in the median, and by about 0.3 e at most, in perchlorates, where our DFT code's match a calculation with all the electrons."}, "notes": ["Sites are numbered by element in the order of the structure's list, and are given only where an element's atoms differ by 0.05 e or more.", "A Bader charge is not an oxidation state: in a salt it's usually smaller, and in an alloy it also counts how the atoms share the space.", "Our own script averages the atoms' charges, and gives any maximum of the density on a bond between two like atoms of a non-metal or metalloid to those atoms.", "The values leave out spin–orbit coupling.", "The remaining notes are on the crystal's structure and ground state.", "The gap in r²SCAN is typically 20 to 30% too narrow, by our tests.", "With spin–orbit coupling a gap in r²SCAN is usually too narrow, so it needn't be nearer the real one than the gap without."], "structure": {"cell": {"a": 8.325, "b": 3.838, "c": 8.53, "beta": 103.48}, "sites": [["Cs", "2e", 0.2067, 0.25, 0.1798], ["Zn", "2e", 0.61, 0.25, 0.0736], ["Ac", "2e", 0.1691, 0.25, 0.6468], ["O", "2e", 0.4638, 0.25, 0.8604], ["O", "2e", 0.8405, 0.25, 0.1599], ["O", "2e", 0.869, 0.25, 0.5469]], "relaxed_in": "r²SCAN", "starting_structure": "a calculated one from the Alexandria database"}, "values": {"mean_charges_e": {"Cs": 0.83, "Zn": 1.17, "Ac": 2.2, "O": -1.4}, "charges_of_unlike_sites_e": {"O1": -1.35, "O2": -1.39, "O3": -1.46}, "mean_basin_volumes_Å3": {"Cs": 35.6, "Zn": 11.5, "Ac": 23.7, "O": 17.8}}, "ground_state": {"method": "r²SCAN", "program": "our DFT code", "energy_above_hull_meV_per_atom": 51, "magnetic_order": "none"}, "notes_on_the_results": {"notes": ["The basins leave out 6% of the cell, where the density is under 0.001 electrons per bohr³."]}, "run_times": {"this_property": ["Our DFT code, r²SCAN single point with Bader charges (12 atoms, 150 k-points): 60 s on 4 vCPUs (Intel Xeon)."]}}